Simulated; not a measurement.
{"formula": "CsZn2ScBr8", "space_group": "R-3", "property": "spin–orbit splittings at the band edges", "method": {"name": "r²SCAN with spin–orbit coupling", "program": "dft", "known_error": "In our tests on 11 semiconductors with no atom heavier than tellurium, r²SCAN's split-off energies were typically 5% under the measured ones (in Carrier and Wei, arXiv:cond-mat/0403409), while its gaps are usually too narrow, and its spin splittings have had only one test against measurement (Sakano et al., arXiv:1205.3005)."}, "notes": ["The bands, and so the gap, were made self-consistent with spin–orbit coupling, with no atom moved.", "The crystal has an inversion, which with time reversal keeps every level twofold, so no band's spins are split.", "Coordinates of k are in the reciprocal axes of the conventional cell.", "The remaining notes are on the crystal's structure and ground state.", "The gap of a halide in r²SCAN+rVV10 is typically 25 to 35% too narrow, by our tests."], "caution": "The crystal's structure or ground state is in some doubt; see the notes after the results.", "structure": {"cell": {"a": 6.629, "c": 28.671}, "sites": [["Cs", "3a", 0, 0, 0], ["Zn", "6c", 0, 0, 0.2482], ["Sc", "3b", 0, 0, 0.5], ["Br", "6c", 0, 0, 0.3293], ["Br", "18f", -0.0006, 0.3477, 0.22]], "relaxed_in": "r²SCAN+rVV10", "starting_structure": "a calculated one from the Alexandria database"}, "values": {"r²SCAN_gap_without_the_coupling_eV": 2.6, "r²SCAN_gap_with_the_coupling_eV": 2.52, "valence_top_at": "zone-boundary point k = (0, 0, 1.5)", "conduction_bottom_at": "zone-boundary point k = (0, 0.5, 1)", "valence_spin_splitting_meV": 0, "valence_spin_splitting_coefficient_α_eV_Å": 0, "conduction_spin_splitting_meV": 0, "conduction_spin_splitting_coefficient_α_eV_Å": 0}, "ground_state": {"method": "r²SCAN+rVV10", "program": "dft", "energy_above_hull_meV_per_atom": 39, "magnetic_order": "none"}, "notes_on_the_results": {"notes": ["Without the coupling, neither edge is a threefold level that lies clear of the other bands, so no split-off energy is given.", "The remaining notes are on the crystal's structure and ground state.", "The crystal's relaxation moved far from the starting structure."]}, "run_times": {"this_property": ["r²SCAN single point, 2 runs (12 atoms): 8 s (108 k-points) and 14 s (32 k-points) on 4 vCPUs.", "r²SCAN single point with band energies, 2 runs (12 atoms, 32 k-points): 9 s (bands at 59 k-points) and 13 s (bands at 51 k-points) on 16 vCPUs (Intel Xeon).", "r²SCAN single point with band energies (12 atoms, 32 k-points, bands at 30 k-points): 15 s on 4 vCPUs (Intel Xeon).", "r²SCAN+SOC single point with band energies (12 atoms, 32 k-points, with a search for the band edges over many further k-points): 8 s on 16 vCPUs (Intel Xeon).", "Together these used 10 vCPU-minutes."]}}